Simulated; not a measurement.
{"formula": "GaSe2", "space_group": "P1", "property": "point defect", "of": {"defect": "S on Se's site", "site": ["Se", "1a", 0.8427, 0.4184, 0.9709]}, "method": {"name": "HSE06 supercell at one k-point, with the atoms held where r²SCAN+rVV10 left them after a search in PBEsol, and corrected for its size", "program": "VASP 6.6.1, with our DFT code for the band gap and the permittivities, and pydefect 0.10.1 for the correction"}, "notes": ["Charges from +2 to −2 were calculated, in a supercell of 48 atoms whose images lie 10.6 Å apart. There, at one mean-value k-point, away from Γ, VASP relaxed 18 defect structures with PBEsol, and then, with r²SCAN+rVV10, the best at each charge that the defect held. A relaxation stops, often at its first step in the second functional, once it is predicted to gain under 4 meV more in the first or 8 meV in the second, and that gain is counted. One that runs out of steps may have up to 50 meV left. The size correction (after Kumagai and Oba) uses a static permittivity of 8.3 to 17.6 by axis. Of three sites it is on the one that is lowest at a charge of 0, by 0.10 and 0.20 eV in PBEsol. Its other charges were started only there, and on another site its levels may differ. Of the four sites that Se has, only three were calculated.", "An electron that might trap itself beside it wasn't sought. Only the nearest neighbours are listed, so longer bonds may be left out."], "caution": "The crystal's structure or ground state is in some doubt; see the notes after the results.", "structure": {"cell": {"a": 3.849, "b": 6.041, "c": 6.901, "alpha": 69.54, "beta": 87.06, "gamma": 81.91}, "sites": [["Ga", "1a", 0, 0, 0], ["Ga", "1a", 0.324, 0.582, 0.739], ["Se", "1a", 0.1234, 0.9949, 0.6667], ["Se", "1a", 0.4014, 0.4863, 0.4292], ["Se", "1a", 0.4973, 0.8919, 0.2387], ["Se", "1a", 0.8427, 0.4184, 0.9709]], "relaxed_in": "r²SCAN+rVV10", "starting_structure": "a calculated one from the Alexandria database"}, "values": {"host_band_gap_eV": 1.6, "stable_charges": [0], "transition_levels": []}, "ground_state": {"method": "r²SCAN+rVV10", "program": "our DFT code", "energy_above_hull_meV_per_atom": 82, "magnetic_order": "none"}, "notes_on_the_results": {"notes": ["VASP then ran HSE06 on two of the defect's structures and on the perfect cell, with the atoms held. Those are the states that were stable in r²SCAN or might become so, and the hybrid hasn't tested any other charge. The valence-band top is the perfect cell's highest level, moved by r²SCAN's step from its k-point to the true top, and the gap of 1.6 eV is HSE06's by our DFT code.", "The defect is neutral at every Fermi level, with no level found in the gap. No positive state was found to be stable in the gap. No negative state was found to be stable in the gap (though the crossing (0/−2) lies only 0.35 eV inside the conduction band).", "Counting from the valence-band top, the study from r²SCAN+rVV10's energies, in the same gap, has no level in the gap.", "At a charge of 0, it has 3 Ga at 2.34 to 2.38 Å, where Se had 3 Ga at 2.45 to 2.49 Å.", "The remaining notes are on the crystal's structure and ground state.", "At its size, the gap in r²SCAN+rVV10 is typically 20 to 40% too narrow, by our tests, and can be under half the real one."], "on_the_method": {"known_error": "This sort of defect wasn't checked systematically, but donors' levels deeper than 0.1 eV were 0.3 eV from measured ones on average, and anion vacancies' 0.5 eV."}}, "run_times": {"this_property": ["Our DFT code, r²SCAN single point, 2 runs (6 atoms): 13 s (72 k-points) and 30 s (280 k-points) on 4 vCPUs (AMD EPYC).", "Our DFT code, r²SCAN single point with band energies, 3 runs (6 atoms, 72 k-points): from 17 s (bands at 75 k-points) to 27 s (bands at 216 k-points) on 4 vCPUs (AMD EPYC), summing to 66 s.", "Our DFT code, HSE06 single point with band energies (6 atoms, 112 k-points, bands at 4 k-points): 2.2 min on 16 vCPUs (AMD EPYC).", "Our DFT code, r²SCAN single point with band energies (6 atoms, 144 k-points, bands at 4 k-points): 24 s on 4 vCPUs (Intel Xeon).", "Our DFT code, r²SCAN DFPT Γ-point phonons, permittivity and Born charges with their ground state (6 atoms, 160 k-points, 576-point k-mesh for the density and further k-points of its own for the field's response): 1.9 min on 16 vCPUs (AMD EPYC).", "pydefect, finite-size charge corrections, 15 runs: 2 to 3 s each on 4 vCPUs (AMD EPYC), summing to 32 s.", "Its runs, timed or not, include those on the perfect crystal, and the semilocal search for the defect's structures."]}}